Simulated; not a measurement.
{"step": "cyclo[C(CHC)CHCCHCHCH]* → cyclo[C(CHC)CCCHCHCH]* + H*", "face": "Ru(10-11)", "about": "Part of a network of reactions for the thermal atomic layer deposition of Ru on itself. The slab was cut from the crystal at rev-vdW-DF2's lattice (a = 2.711, c = 4.276 Å), and is 6.5 Å thick, with its lowest 50% of atoms held. In rev-vdW-DF2 its surface energy is 10% above that of the lowest face that was tried, (0001). In rev-vdW-DF2's tests of this slab with Cl, CO and an adatom, a finer k-mesh than the energies' moved an energy of adsorption by up to 0.02 eV (1.0%), a wider cell (where the site was the same) by 0.008 eV (0.4%), and more held layers by 0.09 eV (4.8%), where the percentages are of those energies' mean size.", "method": "Plane-wave PAW DFT in our DFT code. rev-vdW-DF2 made the structures and vibrations, from starts that learned potentials proposed, and r²SCAN+rVV10, optB88-vdW and RPBE are single points on those structures. optB88-vdW is close kin to rev-vdW-DF2, so their agreement shows little, and RPBE has no dispersion, so it binds large fragments too weakly. A star marks what is adsorbed. Each fragment is alone in its cell on a clean face, where a film that grows is crowded and rough. Energies are electronic, with no zero-point energy unless they say so. The slab is Ru56, with its lowest 28 atoms held, in a cell of 0.93 nm² by 25 Å, with a dipole correction. Its k-mesh is 2×2 shifted for structures and 3×3 for energies, which are extrapolated from a Gaussian smearing of 0.2 eV. Each energy had a search for lower electronic states. rev-vdW-DF2's also tested for a magnet, and the other methods have spin only where it found one. Wavenumbers are with the slab held still, so by the reduced mass the stretch of a bond to one of its atoms is too low, by up to about half where that atom is much the lighter. Reactants and products are each at their lowest found, and apart, from runs that aren't among those timed here. Atoms count as bonded within 1.22 times the sum of their covalent radii plus 0.1 Å, and hollows of different stacking aren't told apart.", "search": "The learned potential PET-MAD began 18 scans and 40 guesses with the bonds half made, and refined the lowest, which it also tried at 24 other places. Another learned potential climbed from 32 copies of the lowest tops. DFT tried 3 of the lowest paths, and a lower one may exist. Moves between sites and conformers are taken to be faster than the step. One calculator jumped between all these structures, which is the likely cause of any warning on its trajectory's energy.", "known_errors": ["Against 15 barriers of small molecules on Ru, Rh, Ir and NiAl, derived from measurements (three are those of functionals that match molecular beams, one of them RPBE), the mean absolute error was 0.41 eV (46% of the mean size) in rev-vdW-DF2, 0.50 (55%) in r²SCAN+rVV10, 0.35 (39%) in optB88-vdW and 0.16 (18%) in RPBE. On average rev-vdW-DF2 put the 7 from the gas 0.56 eV (77%) too low, the 5 splittings on the surface 0.29 eV (31%) too low and the 3 recombinations 0.28 eV (22%) too high. In rev-vdW-DF2, 29 differences between them of over 0.2 eV (0.87 on average) were 58% off, and 86% had the right sign. So rev-vdW-DF2 missed our pass mark (0.2 eV and 25%, with differences under 50% off and 85% right in sign). RPBE met it. Trends between faces are barely tested. No measured case had a halogen, a precursor or a large ligand, or was on Mo or a silicide.", "A random 162 steps were searched again on PET-MAD alone, about three times as hard and from another seed. In rev-vdW-DF2 its top was over 0.1 eV lower (about 14% of a typical barrier) in 24, and that much higher in 11. Only 10 of the lower ones were converged saddles that lead to the products, and those were at most 0.5 eV lower.", "As a test of the program alone, VASP made r²SCAN+rVV10 single points on the same structures for 1099 steps of smaller fragments without spin. Its barriers differed from our DFT code's by a mean 0.004 eV (0.6% of their mean size), and by at most 0.03."], "outcome": "The top is a saddle that was converged on DFT's forces, with a negative curvature along its mode. DFT relaxations from its two sides gave the structures before and after it. Those could stop at 0.05 eV/Å, so either may be a shelf and no true minimum.", "top_above_the_reactants_eV": {"rev-vdW-DF2": 0.62, "r²SCAN+rVV10": 0.63, "optB88-vdW": 0.65, "RPBE": 0.65, "range": "0.03 eV, 5% of their mean size (0.03 eV without RPBE)"}, "reaction_energy_eV": {"rev-vdW-DF2": -0.19, "r²SCAN+rVV10": -0.26, "optB88-vdW": -0.15, "RPBE": -0.17, "range": "0.11 eV, 57% of their mean size (0.11 eV without RPBE)", "signs": "agree"}, "rates": {"about": "By transition-state theory, at kT/h over the highest in free energy of the top and the two sides, with no tunnelling, diffusion or count of equivalent paths. Where two fragments meet, a constant is per site, and is to be multiplied by both coverages. The adsorbate's atoms vibrate harmonically on a rigid slab, with imaginary modes and those under 50 cm⁻¹ raised to that, which understates the entropy of what is loosely bound.", "°C": [200, 300, 400], "forward": {"rev-vdW-DF2_zero_point_change_to_the_top_eV": -0.11, "rev-vdW-DF2_prefactor_over_the_top_at_300_°C_per_s": "1.3e+13", "log10_rate_constant_per_s": {"rev-vdW-DF2": [7.6, 8.6, 9.3], "r²SCAN+rVV10": [7.5, 8.5, 9.3], "optB88-vdW": [7.3, 8.4, 9.1], "RPBE": [7.3, 8.4, 9.1], "range": [0.3, 0.2, 0.2], "range_without_RPBE": [0.3, 0.2, 0.2]}}, "backward": {"rev-vdW-DF2_zero_point_change_to_the_top_eV": -0.01, "rev-vdW-DF2_prefactor_over_the_top_at_300_°C_per_s": "8.5e+12", "log10_rate_constant_per_s": {"rev-vdW-DF2": [4.4, 5.9, 7.0], "r²SCAN+rVV10": [3.5, 5.2, 6.4], "optB88-vdW": [4.5, 6.0, 7.1], "RPBE": [4.3, 5.9, 6.9], "range": [1.0, 0.8, 0.7], "range_without_RPBE": [1.0, 0.8, 0.7]}}}, "in_rev-vdW-DF2": {"apart": {"cyclo[C(CHC)CHCCHCHCH]*": "C to 4 Ru; C to 1 Ru (×5); C to 2 Ru (×2)", "cyclo[C(CHC)CCCHCHCH]*": "C to 3 Ru; C to 2 Ru (×3); C to 1 Ru (×4)", "H*": "H to 3 Ru"}, "along_the_path": {"before": {"eV_against_the_top_on_the_structures_mesh": -0.23, "parting_C5–H6_Å": 1.14, "bonded": "C to 4 Ru; C to 2 Ru (×3); C to 1 Ru (×4)"}, "top": {"eV_against_the_top_on_the_structures_mesh": 0.0, "parting_C5–H6_Å": 1.53, "bonded": "C to 3 Ru; C to 2 Ru (×3); C to 1 Ru (×4); H to 1 Ru"}, "after": {"eV_against_the_top_on_the_structures_mesh": -0.74, "parting_C5–H6_Å": 3.35, "bonded": "C to 3 Ru; C to 2 Ru (×3); C to 1 Ru (×4); H to 3 Ru"}}, "at_the_top": {"bonds_to_the_slab_Å": {"C1–Ru(s)": [1.96, 2.12, 2.19], "C2–Ru(s)": [2.47, 2.54], "C4–Ru(s)": [2.18], "C5–Ru(s)": [2.07, 2.27], "H6–Ru(s)": [1.69], "C7–Ru(s)": [2.08, 2.13], "C8–Ru(s)": [2.2], "C10–Ru(s)": [2.44], "C12–Ru(s)": [2.36]}, "own_bonds_Å": {"C1–C2": 1.43, "C2–C4": 1.46, "C4–C5": 1.46, "C5–C7": 1.43, "C7–C8": 1.45, "C8–C10": 1.47, "C4–C12": 1.47, "C10–C12": 1.42}, "bader_charge_e": -1.24, "bader_charges_e": {"C1": -0.49, "C2": -0.1, "C4": -0.09, "C5": -0.2, "C7": -0.27, "C8": -0.1, "C10": -0.1, "C12": -0.1}, "work_function_eV": {"clean": 5.2, "with_it": 4.38}, "d_band_centre_of_the_bonded_atoms_when_clean_eV": -1.38, "largest_move_of_a_slab_atom_Å": 0.22, "wavenumbers_cm-1": "863i 130 199 241 262 322 329 375 382 428 480 502 526 593 641 669 699 714 741 799 805 851 917 945 1022 1099 1118 1186 1212 1298 1304 1321 1364 1413 1732 3044 3050 3061 3075", "structure_Å": "C1 0.00 0.00 1.02; C2 1.15 -0.30 1.81; H3 1.65 0.42 2.47; C4 1.42 -1.73 1.86; C5 0.30 -2.53 1.41; H6 -1.06 -1.98 1.84; C7 0.30 -3.96 1.45; C8 1.51 -4.62 1.90; H9 1.48 -5.66 2.23; C10 2.70 -3.83 2.23; H11 3.52 -4.33 2.76; C12 2.68 -2.41 2.20; H13 3.45 -1.85 2.75; Ru(s) 1.45 1.06 -0.23; Ru(s) -1.10 -1.61 0.19; Ru(s) -1.24 1.17 0.06; Ru(s) 1.48 -1.63 -0.32; Ru(s) 1.46 -4.40 -0.29; Ru(s) -1.22 -4.43 0.12; Ru(s) 3.71 -3.00 0.17"}}, "run_times": ["a search for a fragment's poses with the learned potential PET-MAD (69 atoms): 496 s on 16 vCPUs (AMD EPYC).", "a search for a step's saddles with the learned potential PET-MAD (69 atoms): 719 s on 16 vCPUs (Intel Xeon).", "rev-vdW-DF2 search for a saddle and its ends in our DFT code, with the learned potential PET-MAD choosing the steps, 2 runs (69 atoms): 389 to 924 s each on 16 vCPUs (AMD EPYC, Intel Xeon).", "rev-vdW-DF2 relaxation of a slab in our DFT code (56 atoms): 27 s on 16 vCPUs (AMD EPYC).", "rev-vdW-DF2 single point on a slab in our DFT code, with a search for lower electronic states, 3 runs (56 to 69 atoms): 19 to 392 s each on 16 vCPUs (AMD EPYC, Intel Xeon).", "r²SCAN+rVV10 single point on a slab in our DFT code, with a search for lower electronic states, 2 runs (56 to 69 atoms): 107 to 122 s each on 16 vCPUs (AMD EPYC).", "optB88-vdW single point on a slab in our DFT code, with a search for lower electronic states, 2 runs (56 to 69 atoms): 58 to 68 s each on 16 vCPUs (Intel Xeon).", "RPBE single point on a slab in our DFT code, with a search for lower electronic states, 2 runs (56 to 69 atoms): 29 to 32 s each on 16 vCPUs (AMD EPYC).", "searches for saddles and their ends with a learned potential, and not DFT (69 atoms): 18 s on one shared H100.", "rev-vdW-DF2 force constants of an adsorbate by finite differences in our DFT code, 3 runs (69 atoms): 325 to 593 s each on 16 vCPUs (AMD EPYC, Intel Xeon)."]}